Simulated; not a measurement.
{"material": "amorphous SiO₂/largely crystalline HfO₂ with an oxide layer of 75% Nb and 25% Al", "family": "dipole layers between amorphous silica and largely crystalline hafnia", "design": {"dopant": "Nb", "codopant": "Al", "share": 25}, "added_cations_1e14_per_cm2": {"Al": 1.81, "Nb": 5.44}, "method": "Learned potentials made this structure. NEP89 quenched the two films, and PET-MAD relaxed them, and then, with every mass set to 25 u, melted the middle of the stack at 5000 K, held it at 3200 K for 4.5 ps, cooled it to 1400 K in 9 ps and then to 100 K, and relaxed it. r²SCAN at 500 eV (PAW, Γ point, dipole correction) then relaxed it for up to 12 steps, towards 0.12 eV/Å. Atoms tagged 0 stayed where the potentials put them, and those tagged 2 moved as one body. The undoped stacks' and crystalline oxides' values were calculated beforehand in the DFT code, with the same PAW files. A threshold shift is the vacuum step of a blank, which is the same stack with a layer of HfO₂, less this stack's.", "check_against_measurements": "This method missed its check: for six elements, differences between mean shifts were 0.32 V off, where 0.25 was allowed and predicting no change gives 0.44. That supports a large change's direction, and not its size. The other quantities are unchecked. Measured with Al alone, in other stacks: +40 mV for each 10¹⁴/cm² (Suarez-Segovia et al., IEEE Electron Device Letters), and +0.12 V for 0.56 nm of its oxide (Zheng et al., IEEE Transactions on Electron Devices, 2022). No measured shift was compared for Nb.", "limits": "There is no silicon channel, gate metal or fixed charge, and the layer was put at the interface by hand. The potentials have no explicit long-range electrostatics. PET-MAD's energies favour large dipoles more than r²SCAN's do, so it probably exaggerates differences between layers. The slab's free faces can set its gap. The melt's height is fixed by an assumed volume for each oxide, which the added thickness mostly repeats.", "note": "This is one small glass. Its step scatters from glass to glass by 0.6 to 1.2 V, depending on the layer, so only the mean of many is a prediction. A state's shares are as the DFT code divides it among the atoms, and another division would give other shares.", "zero_of_the_shifts": "The blank only adds HfO₂ to HfO₂, which should shift nothing, yet its vacuum step lies 0.26 ± 0.05 V from that of the stack with no layer, for an unknown cause. So the zero of these shifts is unsure by about that much, and those from the blank were mostly more negative than the measured ones. This layer's mean shift is negative from the blank and positive from the stack with no layer, so the calculation doesn't show which way it moves a threshold.", "threshold_shift_of_all_cells_V": {"mean": -0.023, "standard_error": 0.067, "cells": 127, "mean_from_the_stack_with_no_layer": 0.238}, "r2SCAN": {"vacuum_step_hafnia_less_silica_eV": -1.364, "slab_gap_eV": 3.306, "highest_filled_state_shares": {"O": 0.94, "Si": 0.0, "Hf": 0.05, "Nb": 0.01, "Al": 0.0}, "lowest_empty_state_shares": {"O": 0.3, "Si": 0.01, "Hf": 0.01, "Nb": 0.67, "Al": 0.0}, "threshold_shift_V": -0.413, "largest_force_left_eV_per_angstrom": 0.087, "dopants": {"Al": {"effective_coordination_number": 4.41, "oxygen_bond_angstrom": 1.801, "share_of_its_oxygens_on_Si": 0.44, "share_of_its_oxygens_on_Hf": 0.78}, "Nb": {"effective_coordination_number": 4.69, "oxygen_bond_angstrom": 1.923, "share_of_its_oxygens_on_Si": 0.28, "share_of_its_oxygens_on_Hf": 0.6}}, "Si_O_Si_bridges": 41, "oxygens_on_one_Si": 14, "O_O_bonds": 0}, "structure_from_the_learned_potentials": {"cell_angstrom": [10.5, 10.5, 30.0], "elements": "O O Si O Si Si Si O O O O Si O O O O O O O Si O Si O Si O Si Si O O Si O Si O O O O O Si O O Si O Si Si O O Si O O O O Si Si O O O Si O Si O O O O O O O O Si O Si Si O O O O O Hf O O Hf Hf Hf O O Hf O O O O O Hf O O Hf Hf Hf Hf O O O O O Hf O Hf O O O Hf O O O O O O O Hf Hf Hf Hf Hf O Hf Hf O O O O O O Hf O O Hf O O O Hf O O Hf O O O O Nb O O O O O O Nb Al O O O O O O O O O Al Nb O Nb Nb Nb O", "tags": "10101110010010010110101010010010010000111011101000000100111001110110001011212111111121122221121212111121122121122222111111212111111121111221111111111111111111111111111111", "positions_angstrom": [[3.253, 1.441, 10.092], [4.858, 1.587, 7.732], [5.146, 7.154, 9.567], [4.294, 5.002, 6.81], [10.44, 4.457, 12.036], [3.461, 1.357, 11.687], [9.42, 9.759, 11.5], [9.667, 4.363, 6.214], [8.791, 8.791, 8.358], [10.305, 3.2, 13.002], [9.619, 6.216, 7.878], [8.195, 3.984, 6.835], [2.98, 8.034, 12.951], [8.882, 0.385, 5.263], [7.023, 5.058, 6.479], [10.024, 4.156, 10.504], [2.601, 3.229, 5.998], [3.754, 5.525, 13.458], [7.846, 2.796, 10.785], [2.325, 1.642, 6.099], [8.483, 8.3, 11.597], [7.65, 1.052, 6.109], [4.072, 7.137, 15.597], [9.894, 7.629, 8.614], [6.605, 0.436, 10.957], [5.708, 5.776, 7.067], [1.197, 8.036, 6.338], [6.214, 6.434, 13.886], [0.794, 8.129, 7.936], [0.125, 5.529, 6.784], [5.711, 8.671, 9.947], [8.999, 10.402, 8.363], [2.305, 1.253, 7.702], [0.315, 9.345, 12.251], [0.942, 1.291, 5.356], [7.701, 0.554, 7.661], [5.988, 5.991, 8.654], [3.509, 1.893, 8.609], [7.551, 6.134, 20.222], [4.765, 6.575, 11.047], [5.373, 2.63, 13.453], [0.524, 9.231, 5.486], [5.584, 9.706, 11.237], [2.181, 5.252, 13.494], [9.44, 5.844, 12.473], [8.339, 3.732, 8.432], [9.021, 4.519, 16.495], [3.242, 3.494, 8.618], [4.696, 9.592, 7.175], [5.389, 7.23, 6.405], [7.774, 2.646, 6.056], [4.857, 0.524, 6.474], [4.173, 8.086, 7.083], [7.966, 5.64, 10.431], [3.883, 7.493, 8.576], [3.593, 0.827, 5.49], [8.471, 4.083, 10.005], [6.492, 7.976, 18.96], [8.934, 6.777, 11.152], [1.544, 5.079, 7.444], [6.196, 0.616, 5.575], [8.763, 0.528, 12.295], [4.455, 2.603, 12.113], [10.141, 7.194, 10.153], [0.556, 6.672, 5.717], [9.423, 10.468, 9.975], [5.491, 3.916, 14.374], [10.387, 0.167, 5.843], [2.803, 8.039, 6.222], [2.924, 4.26, 7.214], [7.56, 1.503, 11.756], [10.269, 0.291, 7.453], [5.056, 2.757, 21.524], [8.475, 0.972, 21.965], [6.09, 4.502, 22.913], [3.05, 4.514, 20.074], [1.815, 6.248, 23.89], [5.059, 6.299, 21.161], [1.241, 1.709, 15.377], [2.119, 6.228, 19.419], [5.643, 6.101, 18.946], [5.566, 9.828, 19.131], [6.058, 5.711, 16.967], [0.371, 4.007, 20.196], [9.5, 0.999, 23.668], [3.103, 0.996, 20.15], [7.135, 10.329, 14.916], [6.088, 1.001, 22.92], [8.286, 2.749, 24.015], [3.145, 8.0, 23.852], [6.978, 6.254, 22.295], [10.15, 9.386, 19.968], [1.2, 0.058, 17.891], [1.815, 9.745, 23.894], [3.856, 7.975, 21.97], [6.979, 2.75, 22.296], [1.914, 2.728, 19.994], [8.284, 6.243, 24.01], [5.742, 4.155, 19.183], [0.629, 1.168, 20.426], [2.384, 7.967, 20.441], [1.446, 7.904, 17.977], [9.502, 4.5, 23.655], [5.071, 9.678, 21.215], [6.796, 2.71, 18.499], [3.141, 0.997, 23.841], [0.064, 2.741, 22.952], [3.79, 6.704, 18.413], [6.978, 9.751, 22.298], [8.488, 4.56, 21.936], [2.702, 6.195, 22.089], [8.284, 9.745, 24.021], [0.063, 6.247, 22.954], [0.062, 9.745, 22.963], [6.088, 8.001, 22.922], [0.775, 4.494, 24.728], [4.052, 4.503, 21.989], [4.052, 1.019, 21.985], [8.268, 6.493, 14.507], [9.064, 4.622, 19.951], [1.761, 3.92, 16.516], [8.356, 4.264, 17.984], [9.5, 8.0, 23.664], [8.53, 8.013, 19.737], [3.143, 4.501, 23.84], [3.653, 9.398, 18.662], [9.583, 6.072, 16.362], [2.64, 9.789, 22.042], [10.022, 6.482, 19.369], [7.981, 2.758, 20.262], [3.139, 8.392, 16.878], [5.82, 1.24, 19.315], [0.775, 1.0, 24.737], [9.243, 0.728, 20.064], [3.677, 4.45, 16.367], [4.708, 1.443, 14.371], [1.785, 8.99, 15.327], [1.814, 2.746, 23.888], [0.774, 7.994, 24.735], [8.465, 7.958, 21.872], [1.802, 9.852, 19.76], [9.164, 1.453, 18.177], [6.204, 2.151, 16.662], [2.619, 2.778, 22.025], [6.866, 2.147, 13.053], [5.684, 0.61, 15.738], [5.808, 8.71, 12.514], [1.733, 2.6, 17.967], [2.127, 1.48, 12.56], [9.682, 10.472, 15.92], [8.076, 4.622, 15.187], [1.958, 3.894, 14.37], [4.658, 7.225, 12.846], [1.205, 2.366, 13.726], [6.886, 10.109, 17.453], [10.193, 3.418, 16.364], [7.569, 9.844, 20.266], [1.26, 5.459, 17.673], [4.402, 9.915, 16.309], [9.761, 7.938, 14.328], [9.143, 8.313, 17.725], [1.468, 5.019, 12.05], [4.194, 10.4, 11.717], [10.459, 6.968, 17.645], [8.167, 9.35, 16.339], [7.446, 7.789, 15.702], [1.058, 8.298, 13.817], [4.999, 5.422, 15.493], [0.193, 1.207, 16.908], [1.344, 6.411, 14.243]]}, "structure_after_r2SCAN": {"cell_angstrom": [10.5, 10.5, 30.0], "elements": "O O Si O Si Si Si O O O O Si O O O O O O O Si O Si O Si O Si Si O O Si O Si O O O O O Si O O Si O Si Si O O Si O O O O Si Si O O O Si O Si O O O O O O O O Si O Si Si O O O O O Hf O O Hf Hf Hf O O Hf O O O O O Hf O O Hf Hf Hf Hf O O O O O Hf O Hf O O O Hf O O O O O O O Hf Hf Hf Hf Hf O Hf Hf O O O O O O Hf O O Hf O O O Hf O O Hf O O O O Nb O O O O O O Nb Al O O O O O O O O O Al Nb O Nb Nb Nb O", "tags": "10101110010010010110101010010010010000111011101000000100111001110110001011212111111121122221121212111121122121122222111111212111111121111221111111111111111111111111111111", "positions_angstrom": [[3.286, 1.415, 10.076], [4.858, 1.587, 7.732], [5.154, 7.139, 9.556], [4.294, 5.002, 6.81], [10.539, 4.418, 11.926], [3.496, 1.211, 11.648], [9.493, 9.712, 11.487], [9.667, 4.363, 6.214], [8.791, 8.791, 8.358], [10.408, 3.156, 12.882], [9.619, 6.216, 7.878], [8.195, 3.984, 6.835], [3.03, 7.986, 12.897], [8.882, 0.385, 5.263], [7.023, 5.058, 6.479], [10.067, 4.133, 10.414], [2.601, 3.229, 5.998], [3.847, 5.448, 13.313], [7.902, 2.753, 10.787], [2.325, 1.642, 6.099], [8.531, 8.264, 11.59], [7.65, 1.052, 6.109], [4.333, 7.117, 15.293], [9.894, 7.629, 8.614], [6.69, 0.371, 10.933], [5.708, 5.776, 7.067], [1.197, 8.036, 6.338], [6.346, 6.261, 13.703], [0.794, 8.129, 7.936], [0.125, 5.529, 6.784], [5.804, 8.624, 9.888], [8.999, 10.402, 8.363], [2.305, 1.253, 7.702], [0.374, 9.26, 12.236], [0.942, 1.291, 5.356], [7.701, 0.554, 7.661], [5.988, 5.991, 8.654], [3.509, 1.893, 8.609], [7.755, 5.956, 19.953], [4.787, 6.586, 11.036], [5.433, 2.397, 13.479], [0.524, 9.231, 5.486], [5.669, 9.636, 11.18], [2.275, 5.205, 13.344], [9.561, 5.812, 12.411], [8.339, 3.732, 8.432], [9.176, 4.311, 16.251], [3.242, 3.494, 8.618], [4.696, 9.592, 7.175], [5.389, 7.23, 6.405], [7.774, 2.646, 6.056], [4.857, 0.524, 6.474], [4.173, 8.086, 7.083], [7.996, 5.603, 10.452], [3.883, 7.493, 8.576], [3.593, 0.827, 5.49], [8.492, 4.052, 10.001], [6.658, 7.776, 18.671], [8.981, 6.748, 11.126], [1.544, 5.079, 7.444], [6.196, 0.616, 5.575], [8.865, 0.492, 12.278], [4.492, 2.404, 12.166], [10.182, 7.177, 10.135], [0.556, 6.672, 5.717], [9.471, 10.436, 9.965], [5.528, 3.735, 14.319], [10.387, 0.167, 5.843], [2.803, 8.039, 6.222], [2.924, 4.26, 7.214], [7.645, 1.436, 11.736], [10.269, 0.291, 7.453], [5.272, 2.56, 21.232], [8.655, 0.779, 21.694], [6.287, 4.316, 22.63], [3.303, 4.318, 19.8], [2.012, 6.062, 23.607], [5.256, 6.119, 20.896], [1.528, 1.664, 15.244], [2.177, 5.96, 19.254], [5.783, 5.912, 18.733], [5.765, 9.64, 18.7], [6.246, 5.532, 16.768], [0.684, 4.061, 19.976], [9.698, 0.814, 23.384], [3.269, 0.856, 19.899], [7.388, 10.063, 14.626], [6.286, 0.816, 22.637], [8.484, 2.563, 23.731], [3.342, 7.814, 23.568], [7.175, 6.068, 22.012], [10.31, 9.22, 19.718], [1.373, -0.127, 17.721], [2.013, 9.56, 23.61], [4.027, 7.797, 21.668], [7.176, 2.565, 22.012], [2.102, 2.561, 19.777], [8.482, 6.058, 23.727], [5.974, 3.969, 18.935], [0.763, 1.064, 20.233], [2.425, 7.727, 20.236], [1.634, 7.685, 17.715], [9.699, 4.314, 23.372], [5.258, 9.504, 20.926], [7.046, 2.535, 18.257], [3.338, 0.812, 23.558], [0.261, 2.556, 22.668], [3.924, 6.519, 18.191], [7.176, 9.566, 22.015], [8.687, 4.375, 21.657], [2.9, 5.987, 21.811], [8.481, 9.56, 23.738], [0.26, 6.061, 22.671], [0.26, 9.56, 22.68], [6.285, 7.816, 22.639], [0.973, 4.309, 24.444], [4.261, 4.306, 21.72], [4.27, 0.823, 21.697], [8.412, 6.325, 14.38], [9.293, 4.486, 19.702], [1.928, 3.73, 16.303], [8.578, 4.1, 17.768], [9.698, 7.814, 23.38], [8.702, 7.859, 19.434], [3.34, 4.316, 23.556], [3.753, 9.167, 18.595], [9.744, 5.858, 16.114], [2.822, 9.605, 21.75], [10.211, 6.332, 19.124], [8.206, 2.57, 20.01], [3.371, 8.18, 16.815], [6.005, 1.048, 18.945], [0.972, 0.814, 24.454], [9.417, 0.551, 19.795], [3.775, 4.435, 16.212], [4.89, 1.168, 14.422], [2.033, 8.912, 15.246], [2.011, 2.561, 23.605], [0.971, 7.808, 24.452], [8.66, 7.783, 21.588], [1.959, 9.665, 19.597], [9.394, 1.351, 17.947], [6.741, 1.974, 16.346], [2.838, 2.611, 21.769], [6.941, 2.013, 13.051], [6.11, 0.374, 15.646], [5.882, 8.669, 12.481], [1.886, 2.432, 17.772], [2.14, 1.302, 12.479], [9.969, 10.406, 15.612], [8.181, 4.433, 14.986], [2.074, 3.824, 14.175], [4.764, 7.182, 12.865], [1.29, 2.294, 13.603], [7.403, 9.937, 17.182], [10.351, 3.229, 16.099], [7.728, 9.671, 19.972], [1.371, 5.254, 17.451], [4.959, 9.663, 16.583], [9.837, 7.942, 14.435], [9.394, 8.101, 17.45], [1.556, 4.994, 11.901], [4.239, 10.268, 11.599], [10.659, 6.752, 17.376], [8.56, 9.077, 15.948], [7.539, 7.564, 15.573], [1.231, 8.254, 13.772], [5.15, 5.311, 15.325], [0.418, 1.054, 16.723], [1.42, 6.349, 14.121]]}, "run_times": ["melt and quench of 2 cells with the learned potential PET-MAD, 64 runs (170 atoms): 2,141 to 6,332 s each on 4 vCPUs (AMD EPYC, Intel Xeon).", "r²SCAN relaxation, 128 runs (170 atoms): 119 to 1,205 s each on 16 vCPUs (AMD EPYC, Intel Xeon).", "HSE06 single point, 4 runs (170 atoms): 407 to 812 s each on 16 vCPUs (AMD EPYC)."]}